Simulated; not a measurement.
{"formula": "TlCe(SO4)2", "space_group": "R-3m", "property": "magnetic ground state among collinear orders", "method": {"name": "r²SCAN+U (U = 1 eV on Ce)", "program": "dft", "known_error": "On oxides and halides of Ce and uranium we have tested it on only two measured magnets, which are too few to give its error."}, "notes": ["The moments are spins alone, and a site's is that within a sphere whose radius is about 0.4 of its atom's shortest bond.", "The values with spin–orbit coupling rest on a further run, with no atom moved and the spins started along c. All the others leave it out. A small change in Ce's spin doesn't show that the coupling matters little.", "In our tests on UO₂, CeO₂ and CeF₃, the gap in r²SCAN+U was about 1 to 3 eV too narrow (against the measured gaps in Chen and Kaltsoyannis, J. Phys. Chem. C 126, 11426, 2022; Lukens et al., Chemical Science, 2023; and Itoh et al., Journal of Luminescence, 2009).", "With a U, an order of the f orbitals can distort a crystal far more than it really does."], "caution": "Some of these results are doubtful; see the notes after them.", "values": {"magnetic_order": "ferromagnetic", "kind_of_order_is_decided_in_this_method": false, "net_moment_μB_per_formula_unit": 1.0, "magnetisation_T": 0.068, "site_moments_μB": {"Ce": 0.96}, "with_spin_orbit": {"sizes_of_spin_moments_μB": {"Ce": 0.96}, "net_spin_moment_μB_per_formula_unit": 0.99}, "without_it_on_the_same_k_points": {"sizes_of_spin_moments_μB": {"Ce": 0.96}, "net_spin_moment_μB_per_formula_unit": 1.0}}, "structure": {"cell": {"a": 5.285, "c": 21.219}, "sites": [["Tl", "3a", 0, 0, 0], ["Ce", "3b", 0, 0, 0.5], ["S", "6c", 0, 0, 0.2314], ["O", "6c", 0, 0, 0.1612], ["O", "18h", 0.1528, 0.8472, 0.2542]], "relaxed_in": "r²SCAN+U (U = 1 eV on Ce)", "starting_structure": "a calculated one, made by putting other elements into a structure from the Materials Project or the Crystallography Open Database and relaxing it with the learned potential PET-OMat"}, "ground_state": {"method": "r²SCAN+U", "program": "dft", "energy_above_hull_meV_per_atom": 11}, "notes_on_the_results": {"notes": ["The lowest orders that were compared lie within 1 meV per magnetic atom of each other, so in this method the crystal would order only below about 10 K, if at all, unless other pairs of spins couple more strongly.", "The crystal's relaxation began in space group C2/m with 12 atoms in the primitive cell, and ended within 0.03 Å of the higher symmetry of space group R-3m.", "The crystal lies 11 meV per atom above another structure of this formula, one built by analogy with a form of KCeS₂O₈, in space group P-1.", "The magnetic order is undecided, since the lowest states are too close to rank with confidence. One of them has opposed spins and no net moment, and the values are for another.", "This is the lowest state found from five collinear starts. With the two compared states relaxed and with the full k-points, the best other state, in which the share of Ce–Ce pairs that are opposed is 2/3 at 5.29 Å and 1/3 at 7.70 Å, lies within 0.1 meV per Ce of it.", "An order of the f orbitals shifts atoms by up to 0.02 Å, which is averaged out in the structure that is given.", "The electrons with a U may settle in several states, and this is the lowest that a search found in this cell. The orbitals with a U have less symmetry than the starting structure, and the atoms were free to follow. The moment on Ce is the spin alone, without the orbital moment, which opposes the spin and is usually larger. A run that starts from free atoms' orbitals, with high parallel spins, ends instead in another insulating state. That lies 4 meV per atom above the lowest state that a search of the orbitals finds, with both on a starting guess that a learned potential had relaxed and DFT hadn't."]}}